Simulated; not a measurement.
{"formula": "Tb2HfS5", "space_group": "Pnma", "property": "Bader charges", "method": {"name": "r²SCAN, with Bader's analysis of the density", "program": "our DFT code", "known_error": "In our tests on ten compounds of lanthanides with 4f in the core, our DFT code's charge on the lanthanide was 0.03 to 0.08 e higher than VASP's, and no other element's differed by more."}, "notes": ["Sites are numbered by element in the order of the structure's list, and are given only where an element's atoms differ by 0.05 e or more.", "A Bader charge is not an oxidation state: in a salt it's usually smaller, and in an alloy it also counts how the atoms share the space.", "Our own script averages the atoms' charges, and gives any maximum of the density on a bond between two like atoms of a non-metal or metalloid to those atoms.", "The values leave out spin–orbit coupling.", "The remaining notes are on the crystal's structure and ground state.", "Tb is calculated as trivalent, with its 4f electrons held in the core, so their moment and levels are left out. Its PAW file is pslibrary's, regenerated with an added f projector that was set by agreement with VASP.", "The gap in r²SCAN is typically 20 to 30% too narrow, by our tests.", "The ground state's values with spin–orbit coupling are our DFT code's without it, plus the changes that VASP finds in r²SCAN, since our DFT code can't add it with our PAW files that hold 4f electrons in the core."], "structure": {"cell": {"a": 11.539, "b": 7.754, "c": 7.263}, "sites": [["Tb", "8d", 0.1783, 0.0024, 0.0235], ["Hf", "4c", 0.4944, 0.25, 0.0748], ["S", "4c", 0.207, 0.25, 0.312], ["S", "4c", 0.3186, 0.25, 0.8339], ["S", "4c", 0.4963, 0.25, 0.4466], ["S", "8d", 0.0925, 0.0357, 0.6609]], "relaxed_in": "r²SCAN", "starting_structure": "a calculated one from the Materials Project"}, "values": {"mean_charges_e": {"Tb": 1.96, "Hf": 2.25, "S": -1.23}, "charges_of_unlike_sites_e": {"S1": -1.27, "S2": -1.27, "S3": -1.25, "S4": -1.19}, "mean_basin_volumes_Å3": {"Tb": 15.7, "Hf": 12.1, "S": 23.8}}, "ground_state": {"method": "r²SCAN", "program": "our DFT code", "energy_above_hull_meV_per_atom": 0, "magnetic_order_without_4f_moments": "none"}, "run_times": {"this_property": ["Our DFT code, r²SCAN single point with Bader charges (32 atoms, 72 k-points): 33 s on 16 vCPUs (AMD EPYC)."]}}